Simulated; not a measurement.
{"formula": "K2PbSnBr6", "space_group": "R3", "property": "effective masses", "method": {"name": "r²SCAN+rVV10 without spin–orbit coupling or phonons, as the bare bands' conductivity masses, averaged over each edge's carriers at 300 K", "program": "The DFT code and BoltzTraP2 26.3.1", "known_error": "Without spin–orbit coupling, masses in compounds of Tl, Pb, Bi, Po or At can be far off, and in our tests on two lead chalcogenides were about four times the measured ones or more."}, "notes": ["A carrier's mass is the harmonic mean over directions.", "The distance to the next band is the least at one k-point, among the states within 0.1 eV of the edge.", "Spin–orbit coupling on its heavy atoms can change the masses markedly.", "The remaining notes are on the crystal's structure and ground state.", "Without spin–orbit coupling, the gap in r²SCAN+rVV10 of a halide of Tl or Pb is typically about 10% too narrow.", "With spin–orbit coupling a gap in r²SCAN+rVV10 is usually too narrow, so it needn't be nearer the real one than the gap without."], "values": {"electron_mass_mₑ": 0.81, "electron_masses_by_direction_mₑ": {"in the ab plane": 0.93, "along c": 0.64}, "electron_density_of_states_mass_mₑ": 2.1, "effective_density_of_conduction_states_at_300_K_per_cm3": 7.4e+19, "conduction_bottom_at": "Γ", "distance_to_the_next_conduction_band_eV": 0.0, "hole_mass_mₑ": 0.4, "hole_masses_by_direction_mₑ": {"in the ab plane": 0.38, "along c": 0.44}, "hole_density_of_states_mass_mₑ": 0.38, "effective_density_of_valence_states_at_300_K_per_cm3": 5.8e+18, "valence_top_at": "Γ", "distance_to_the_next_valence_band_eV": 1.45}, "structure": {"cell": {"a": 8.012, "c": 19.781}, "sites": [["K", "3a", 0, 0, 0], ["K", "3a", 0, 0, 0.4992], ["Pb", "3a", 0, 0, 0.2146], ["Sn", "3a", 0, 0, 0.7137], ["Br", "9b", 0.065, 0.3518, 0.7884], ["Br", "9b", 0.069, 0.7107, 0.29]], "relaxed_in": "r²SCAN+rVV10", "starting_structure": "a calculated one from the Alexandria database"}, "ground_state": {"method": "r²SCAN+rVV10", "program": "dft", "energy_above_hull_meV_per_atom": 41, "magnetic_order": "none"}, "notes_on_the_results": {"notes": ["Two bands meet at the conduction bottom, to within 5 meV."]}, "run_times": {"this_property": ["r²SCAN+rVV10 single point with band energies (10 atoms, 3×3×3 k-mesh, bands at 23 k-points): 21 s on 4 vCPUs (Intel Xeon).", "r²SCAN+rVV10 single point with band energies, 5 runs (10 atoms, 3×3×3 k-mesh): from 19 s (bands at 262 k-points) to 54 s (bands at 320 k-points) on 16 vCPUs (Intel Xeon), summing to 2.5 min.", "BoltzTraP2, band interpolation and Boltzmann transport (10 atoms, 4 bands, 700 irreducible k-points): 14 s on 4 vCPUs (AMD EPYC).", "Together these used 43 vCPU-minutes."]}}